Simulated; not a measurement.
{"formula": "Mo5Si3", "space_group": "I4/mcm", "property": "phonon-limited electrical resistivity", "method": {"name": "Harmonic phonons and their coupling to the electrons by linear response in r²SCAN, without spin–orbit coupling, and then the Boltzmann equation, whose result our own script scales to the converged plasma energy", "program": "dft", "known_error": "In our tests it gave 0.35 to 1.6 times the measured resistivities of 37 compounds, and typically 0.85 times."}, "notes": ["The mesh of phonons stands for a supercell 15 Å wide. The electrons' smearing of 0.4 eV, with which the phonons were calculated, can hide a weak charge-density wave.", "The resistivity that is given without an axis is the inverse of the conductivity's mean over directions, the mean free path is a mean too, and the plasma energy a root mean square.", "In our tests on 20 superconductors, λ in r²SCAN was typically 1.5 times the value inferred from experiment."], "caution": "Some of these results are doubtful; see the notes after them.", "structure": {"cell": {"a": 9.64, "c": 4.895}, "sites": [["Mo", "4b", 0, 0.5, 0.25], ["Mo", "16k", 0.0768, 0.2239, 0], ["Si", "4a", 0, 0, 0.25], ["Si", "8h", 0.1672, 0.6672, 0]], "relaxed_in": "r²SCAN", "starting_structure": "a measured one from the Crystallography Open Database"}, "values": {"resistivity_300K_microohm_cm": 44, "resistivity_by_axis_300K_microohm_cm": {"a": 42, "c": 50}, "resistivity_rise_300K_percent_per_K": 0.38, "resistivity_77K_microohm_cm": 5.3, "resistivity_of_8nm_wire_along_best_of_three_axes_300K_microohm_cm": 62, "current_weighted_mean_free_path_300K_nm": 4.0, "drude_lifetime_300K_fs": 9.4, "electronic_thermal_conductivity_by_wiedemann_franz_300K_W_per_m_K": 17, "plasma_energy_eV": 3.4, "plasma_energy_by_axis_eV": {"a": 3.5, "c": 3.2}, "root_mean_square_fermi_speed_1e6_m_per_s": 0.36, "states_of_both_spins_at_fermi_level_per_eV_per_atom": 0.48, "electron_phonon_coupling_lambda": 0.48, "transport_electron_phonon_coupling": 0.47, "phonon_energy_below_which_half_of_the_transport_coupling_lies_meV": 21, "phonon_energy_below_which_half_of_the_resistivity_at_77K_lies_meV": 20}, "measured": ["Measured: resistivity 45.9 μΩ cm (tetragonal T1).", "Measured: resistivity 45.9 μΩ cm (298 K)."], "ground_state": {"method": "r²SCAN", "program": "dft", "energy_above_hull_meV_per_atom": 0, "magnetic_order": "none"}, "notes_on_the_results": {"notes": ["In μΩ cm, the resistivity is 1207 times the transport coupling, λ_tr, over the square of the plasma energy in eV, times 0.93 for how fully 300 K excites the phonons, and times 1.00 for the rest: the current favours the states that scatter least, and the bands change within kT of the Fermi level. The rise with temperature and the value at 77 K are by Ziman's formula, which at 77 K lay 10 to 80% above the full Boltzmann equation in our tests.", "The wire is a square one along a, the best of three directions at right angles, whose walls scatter every electron diffusely. Wires in other directions may differ: in our two tests on cubic metals, they gave up to 7% more in NiAl, and about twice as much in ReO₃.", "The mean free path isn't scaled to the converged plasma energy, and its convergence with the mesh for the Fermi surface wasn't checked. With an eighth of the points on the mesh for the Fermi surface, the resistivity comes out within 1%, and the wire's differs by 1%. The full mesh's density of states is within 3% of the converged one. The phonons' own mesh wasn't refined. The phonons were calculated directly at none of the wavevectors that would double the primitive cell, so an instability there could be missed."]}, "run_times": {"this_property": ["r²SCAN single point, 2 runs (16 atoms): 7 s (45 k-points) and 20 s (375 k-points) on 4 vCPUs.", "r²SCAN relaxation (16 atoms, 160 k-points, 4 steps): 19 s on 4 vCPUs (Intel Xeon 6975P-C).", "r²SCAN DFPT electron–phonon coupling with its ground state, Boltzmann resistivity and Eliashberg equations (16 atoms, 6×6×6 k-mesh, 3×3×3 q-mesh, 18×18×18 fine k- and q-mesh): 17 h on 60 vCPUs (AMD EPYC).", "Together these used 1011 vCPU-hours."]}}